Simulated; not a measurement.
{"formula": "BaCu3P3", "space_group": "Pm-3n", "property": "Bader charges", "method": {"name": "r²SCAN, with Bader's analysis of the density", "program": "our DFT code", "known_error": "In our tests on over 100 crystals, our DFT code's and VASP's mean charges of an element differed by 0.01 e in the median, and by about 0.3 e at most, in perchlorates, where our DFT code's match a calculation with all the electrons."}, "notes": ["A Bader charge is not an oxidation state: in a salt it's usually smaller, and in an alloy it also counts how the atoms share the space.", "Our own script averages the atoms' charges, and gives any maximum of the density on a bond between two like atoms of a non-metal or metalloid to those atoms.", "Electrons between the atoms, as in an electride, count as an atom's unless the density has a maximum there."], "values": {"mean_charges_e": {"Ba": 1.43, "Cu": 0.16, "P": -0.64}, "mean_basin_volumes_Å3": {"Ba": 25.7, "Cu": 13.9, "P": 21.5}}, "structure": {"cell": {"a": 6.414}, "sites": [["Ba", "2a", 0, 0, 0], ["Cu", "6c", 0.25, 0, 0.5], ["P", "6d", 0.25, 0.5, 0]], "relaxed_in": "r²SCAN", "starting_structure": "a calculated one from the Alexandria database"}, "ground_state": {"method": "r²SCAN", "program": "our DFT code", "energy_above_hull_meV_per_atom": 68, "magnetic_order": "none"}, "run_times": {"this_property": ["Our DFT code, r²SCAN single point with Bader charges (14 atoms, 500 k-points): 40 s on 4 vCPUs (Intel Xeon)."]}}